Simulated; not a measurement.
{"formula": "Sr2CaAuN", "space_group": "P4/mmm", "property": "plasma frequency and Fermi velocity", "method": {"name": "r²SCAN+rVV10", "program": "The DFT code and BoltzTraP2 26.3.1", "known_error": "In our tests on 28 metals, its plasma frequencies missed the measured ones by 13% in the median and were mostly too high, most of all in the magnets Fe and FeSn, at 1.7 and 2.6 times the measured."}, "notes": ["BoltzTraP2 interpolated the bands from 165 irreducible k-points. The sums over the Fermi surface are at 300 K, without spin–orbit coupling. The plasma frequency is Drude's, unscreened. All electrons are taken to have one mean free path λ, which isn't calculated. Correlations that make electrons heavier are left out."], "structure": {"cell": {"a": 5.162, "c": 4.755}, "sites": [["Sr", "2e", 0, 0.5, 0.5], ["Ca", "1a", 0, 0, 0], ["Au", "1c", 0.5, 0.5, 0], ["N", "1b", 0, 0, 0.5]], "relaxed_in": "r²SCAN+rVV10", "starting_structure": "a calculated one from the Alexandria database"}, "values": {"plasma_frequency_eV": 3.26, "rms_fermi_velocity_1e5_m_per_s": 4.61, "resistivity_times_mean_free_path_1e-16_ohm_m2": 23.5, "lowest_plasma_frequency_eV": 3.14, "highest_plasma_frequency_eV": 3.32, "resistivity_times_mean_free_path_along_best_axis_1e-16_ohm_m2": 23.2, "resistivity_times_mean_free_path_along_worst_axis_1e-16_ohm_m2": 24.0}, "ground_state": {"method": "r²SCAN+rVV10", "program": "dft", "energy_above_hull_meV_per_atom": 96, "magnetic_order": "none"}, "notes_on_the_results": {"notes": ["The plasma frequency is 3.32 eV in the ab plane and 3.14 along c, with a root mean square of 3.26. On their own k-mesh, these sums have 0.49 states per eV and atom at the Fermi level.", "The resistivity times λ is 23.2 × 10⁻¹⁶ Ω m² in the ab plane and 24.0 along c, with a harmonic mean of 23.5."]}, "run_times": {"this_property": ["r²SCAN+rVV10 single point with band energies, 2 runs (5 atoms, 360 k-points): 11 s (bands at 70 k-points) and 11 s (bands at 165 k-points) on 4 vCPUs (AMD EPYC).", "r²SCAN+rVV10 single point with band energies (5 atoms, 360 k-points, bands at 320 k-points): 8 s on 16 vCPUs (AMD EPYC).", "BoltzTraP2, band interpolation and Boltzmann transport, 2 runs (5 atoms, 3 bands): 6 s (70 irreducible k-points) and 6 s (165 irreducible k-points) on 4 vCPUs (AMD EPYC).", "Together these used 4.4 vCPU-minutes."]}}